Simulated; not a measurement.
{"formula": "YO(NO3)", "space_group": "Pcca", "property": "infrared spectrum", "method": {"name": "r²SCAN+rVV10, from the harmonic vibrations at Γ and the Born charges, with the response to a field in r²SCAN", "program": "dft", "known_error": "In our tests of r²SCAN on 200 measured infrared and Raman lines of 41 crystals, half of the frequencies were within 1.6% and nine in ten within 7%, soft ones worst, but no intensity was compared with a measurement."}, "notes": ["By symmetry, the optical modes are 7Ag + 10B1g + 8B2g + 11B3g, seen in Raman spectra alone; 9B1u + 7B2u + 10B3u, seen in infrared spectra alone; and 7Au, seen in neither.", "Only a few kinds of bond are examined in naming a mode's motion, so it may also stretch others.", "The lines are at their harmonic, transverse frequencies. Stability away from Γ wasn't calculated. Intensities are areas, averaged over directions and for a mole of the formula as it's written. A relative one has the largest as 100, and is null where symmetry forbids the line. Brackets give the direction of the field that is absorbed. Only the main shares of the kinetic energy are given.", "The remaining notes are on the crystal's structure and ground state.", "The gap in r²SCAN+rVV10 is typically 20 to 30% too narrow, by our tests."], "caution": "The crystal's structure or ground state is in some doubt; see the notes after the results.", "structure": {"cell": {"a": 5.449, "b": 9.186, "c": 5.45}, "sites": [["Y", "4c", 0, 0.1228, 0.25], ["N", "4c", 0, 0.6435, 0.25], ["O", "4c", 0, 0.5136, 0.25], ["O", "4d", 0.25, 0, 0.0105], ["O", "8f", 0.1404, 0.2823, 0.8926]], "relaxed_in": "r²SCAN+rVV10", "starting_structure": "a calculated one from the Alexandria database"}, "values": {"infrared_active_lines": 26, "strongest_line_cm-1": 1596, "its_intensity_km_per_mol": 983, "total_intensity_km_per_mol": 4143, "highest_polar_longitudinal_frequency_cm-1": 1665, "lines": [{"frequency_cm-1": 60, "symmetry": "B3u (∥ a)", "relative_intensity": 0, "raman_active": false, "kinetic_energy": "O 86%"}, {"frequency_cm-1": 94, "symmetry": "B3g", "relative_intensity": null, "raman_active": true, "kinetic_energy": "O 79%", "motion": "shifts NO₃ groups"}, {"frequency_cm-1": 103, "symmetry": "B1g", "relative_intensity": null, "raman_active": true, "kinetic_energy": "O 80%", "motion": "shifts NO₃ groups"}, {"frequency_cm-1": 108, "symmetry": "B3u (∥ a)", "relative_intensity": 4, "raman_active": false, "kinetic_energy": "O 64%, Y 24%", "motion": "shifts NO₃ groups"}, {"frequency_cm-1": 113, "symmetry": "B1u (∥ c)", "relative_intensity": 4, "raman_active": false, "kinetic_energy": "O 59%, Y 28%", "motion": "shifts NO₃ groups"}, {"frequency_cm-1": 113, "symmetry": "B3g", "relative_intensity": null, "raman_active": true, "kinetic_energy": "O 93%", "motion": "turns NO₃ groups"}, {"frequency_cm-1": 124, "symmetry": "B1u (∥ c)", "relative_intensity": 0, "raman_active": false, "kinetic_energy": "O 95%", "motion": "turns NO₃ groups"}, {"frequency_cm-1": 130, "symmetry": "B3u (∥ a)", "relative_intensity": 1, "raman_active": false, "kinetic_energy": "O 95%", "motion": "turns NO₃ groups"}, {"frequency_cm-1": 155, "symmetry": "B2g", "relative_intensity": null, "raman_active": true, "kinetic_energy": "O 60%, Y 25%", "motion": "shifts NO₃ groups"}, {"frequency_cm-1": 159, "symmetry": "B3g", "relative_intensity": null, "raman_active": true, "kinetic_energy": "Y 92%"}, {"frequency_cm-1": 165, "symmetry": "B3u (∥ a)", "relative_intensity": 0, "raman_active": false, "kinetic_energy": "Y 88%"}, {"frequency_cm-1": 172, "symmetry": "B1g", "relative_intensity": null, "raman_active": true, "kinetic_energy": "Y 85%, O 15%"}, {"frequency_cm-1": 172, "symmetry": "Au", "relative_intensity": null, "raman_active": false, "kinetic_energy": "Y 65%, O 29%"}, {"frequency_cm-1": 175, "symmetry": "B3g", "relative_intensity": null, "raman_active": true, "kinetic_energy": "Y 82%, O 16%"}, {"frequency_cm-1": 181, "symmetry": "Ag", "relative_intensity": null, "raman_active": true, "kinetic_energy": "O 62%, Y 21%, N 17%", "motion": "shifts NO₃ groups"}, {"frequency_cm-1": 181, "symmetry": "B2g", "relative_intensity": null, "raman_active": true, "kinetic_energy": "Y 73%, O 21%"}, {"frequency_cm-1": 182, "symmetry": "B1g", "relative_intensity": null, "raman_active": true, "kinetic_energy": "O 81%", "motion": "stretches Y–O"}, {"frequency_cm-1": 184, "symmetry": "Au", "relative_intensity": null, "raman_active": false, "kinetic_energy": "O 52%, Y 34%", "motion": "shifts NO₃ groups"}, {"frequency_cm-1": 188, "symmetry": "B2u (∥ b)", "relative_intensity": 12, "raman_active": false, "kinetic_energy": "O 55%, Y 34%", "motion": "shifts NO₃ groups"}, {"frequency_cm-1": 190, "symmetry": "B3g", "relative_intensity": null, "raman_active": true, "kinetic_energy": "O 74%, N 17%", "motion": "shifts NO₃ groups"}, {"frequency_cm-1": 195, "symmetry": "B2u (∥ b)", "relative_intensity": 0, "raman_active": false, "kinetic_energy": "O 96%", "motion": "turns NO₃ groups"}, {"frequency_cm-1": 202, "symmetry": "B3u (∥ a)", "relative_intensity": 4, "raman_active": false, "kinetic_energy": "O 81%", "motion": "stretches Y–O"}, {"frequency_cm-1": 204, "symmetry": "B1u (∥ c)", "relative_intensity": 3, "raman_active": false, "kinetic_energy": "O 87%", "motion": "turns NO₃ groups"}, {"frequency_cm-1": 205, "symmetry": "Ag", "relative_intensity": null, "raman_active": true, "kinetic_energy": "O 98%", "motion": "turns NO₃ groups"}, {"frequency_cm-1": 225, "symmetry": "B1g", "relative_intensity": null, "raman_active": true, "kinetic_energy": "O 83%, N 17%", "motion": "shifts NO₃ groups"}, {"frequency_cm-1": 230, "symmetry": "B1u (∥ c)", "relative_intensity": 1, "raman_active": false, "kinetic_energy": "O 87%"}, {"frequency_cm-1": 233, "symmetry": "B3g", "relative_intensity": null, "raman_active": true, "kinetic_energy": "O 91%", "motion": "turns NO₃ groups"}, {"frequency_cm-1": 254, "symmetry": "B1g", "relative_intensity": null, "raman_active": true, "kinetic_energy": "O 86%", "motion": "turns NO₃ groups"}, {"frequency_cm-1": 270, "symmetry": "B1u (∥ c)", "relative_intensity": 0, "raman_active": false, "kinetic_energy": "Y 94%"}, {"frequency_cm-1": 277, "symmetry": "B1g", "relative_intensity": null, "raman_active": true, "kinetic_energy": "Y 89%"}, {"frequency_cm-1": 278, "symmetry": "B2g", "relative_intensity": null, "raman_active": true, "kinetic_energy": "O 100%", "motion": "turns NO₃ groups"}, {"frequency_cm-1": 280, "symmetry": "Au", "relative_intensity": null, "raman_active": false, "kinetic_energy": "O 99%", "motion": "turns NO₃ groups"}, {"frequency_cm-1": 280, "symmetry": "Ag", "relative_intensity": null, "raman_active": true, "kinetic_energy": "Y 66%, O 30%", "motion": "stretches Y–O"}, {"frequency_cm-1": 321, "symmetry": "B2u (∥ b)", "relative_intensity": 2, "raman_active": false, "kinetic_energy": "O 99%", "motion": "stretches Y–O"}, {"frequency_cm-1": 327, "symmetry": "B3u (∥ a)", "relative_intensity": 25, "raman_active": false, "kinetic_energy": "O 90%", "motion": "stretches Y–O"}, {"frequency_cm-1": 345, "symmetry": "Ag", "relative_intensity": null, "raman_active": true, "kinetic_energy": "O 87%", "motion": "stretches Y–O"}, {"frequency_cm-1": 369, "symmetry": "B3g", "relative_intensity": null, "raman_active": true, "kinetic_energy": "O 96%", "motion": "stretches Y–O"}, {"frequency_cm-1": 379, "symmetry": "B2g", "relative_intensity": null, "raman_active": true, "kinetic_energy": "O 99%", "motion": "stretches Y–O"}, {"frequency_cm-1": 383, "symmetry": "B1u (∥ c)", "relative_intensity": 60, "raman_active": false, "kinetic_energy": "O 82%, Y 17%", "motion": "stretches Y–O"}, {"frequency_cm-1": 429, "symmetry": "B3u (∥ a)", "relative_intensity": 35, "raman_active": false, "kinetic_energy": "O 91%", "motion": "stretches Y–O"}, {"frequency_cm-1": 542, "symmetry": "B1g", "relative_intensity": null, "raman_active": true, "kinetic_energy": "O 99%", "motion": "stretches Y–O"}, {"frequency_cm-1": 546, "symmetry": "B2u (∥ b)", "relative_intensity": 36, "raman_active": false, "kinetic_energy": "O 90%", "motion": "stretches Y–O"}, {"frequency_cm-1": 548, "symmetry": "B3g", "relative_intensity": null, "raman_active": true, "kinetic_energy": "O 99%", "motion": "stretches Y–O"}, {"frequency_cm-1": 620, "symmetry": "Au", "relative_intensity": null, "raman_active": false, "kinetic_energy": "O 99%", "motion": "stretches Y–O"}, {"frequency_cm-1": 627, "symmetry": "B2g", "relative_intensity": null, "raman_active": true, "kinetic_energy": "O 99%", "motion": "stretches Y–O"}, {"frequency_cm-1": 685, "symmetry": "B2g", "relative_intensity": null, "raman_active": true, "kinetic_energy": "O 91%", "motion": "bends NO₃ groups"}, {"frequency_cm-1": 685, "symmetry": "Au", "relative_intensity": null, "raman_active": false, "kinetic_energy": "O 91%", "motion": "bends NO₃ groups"}, {"frequency_cm-1": 686, "symmetry": "Ag", "relative_intensity": null, "raman_active": true, "kinetic_energy": "O 92%", "motion": "bends NO₃ groups"}, {"frequency_cm-1": 690, "symmetry": "B2u (∥ b)", "relative_intensity": 0, "raman_active": false, "kinetic_energy": "O 91%", "motion": "bends NO₃ groups"}, {"frequency_cm-1": 717, "symmetry": "B3u (∥ a)", "relative_intensity": 1, "raman_active": false, "kinetic_energy": "O 95%", "motion": "bends NO₃ groups"}, {"frequency_cm-1": 719, "symmetry": "B3g", "relative_intensity": null, "raman_active": true, "kinetic_energy": "O 95%", "motion": "bends NO₃ groups"}, {"frequency_cm-1": 722, "symmetry": "B1u (∥ c)", "relative_intensity": 1, "raman_active": false, "kinetic_energy": "O 95%", "motion": "bends NO₃ groups"}, {"frequency_cm-1": 725, "symmetry": "B1g", "relative_intensity": null, "raman_active": true, "kinetic_energy": "O 95%", "motion": "bends NO₃ groups"}, {"frequency_cm-1": 823, "symmetry": "B1g", "relative_intensity": null, "raman_active": true, "kinetic_energy": "N 76%, O 24%", "motion": "bends NO₃ groups"}, {"frequency_cm-1": 823, "symmetry": "B3g", "relative_intensity": null, "raman_active": true, "kinetic_energy": "N 76%, O 24%", "motion": "bends NO₃ groups"}, {"frequency_cm-1": 823, "symmetry": "B3u (∥ a)", "relative_intensity": 3, "raman_active": false, "kinetic_energy": "N 76%, O 24%", "motion": "bends NO₃ groups"}, {"frequency_cm-1": 823, "symmetry": "B1u (∥ c)", "relative_intensity": 3, "raman_active": false, "kinetic_energy": "N 76%, O 24%", "motion": "bends NO₃ groups"}, {"frequency_cm-1": 1044, "symmetry": "B2g", "relative_intensity": null, "raman_active": true, "kinetic_energy": "O 93%", "motion": "stretches N–O"}, {"frequency_cm-1": 1045, "symmetry": "Au", "relative_intensity": null, "raman_active": false, "kinetic_energy": "O 93%", "motion": "stretches N–O"}, {"frequency_cm-1": 1053, "symmetry": "B2u (∥ b)", "relative_intensity": 16, "raman_active": false, "kinetic_energy": "O 94%", "motion": "stretches N–O"}, {"frequency_cm-1": 1064, "symmetry": "Ag", "relative_intensity": null, "raman_active": true, "kinetic_energy": "O 95%", "motion": "stretches N–O symmetrically"}, {"frequency_cm-1": 1211, "symmetry": "B3g", "relative_intensity": null, "raman_active": true, "kinetic_energy": "N 74%, O 26%", "motion": "stretches N–O antisymmetrically"}, {"frequency_cm-1": 1211, "symmetry": "B1g", "relative_intensity": null, "raman_active": true, "kinetic_energy": "N 74%, O 26%", "motion": "stretches N–O antisymmetrically"}, {"frequency_cm-1": 1212, "symmetry": "B1u (∥ c)", "relative_intensity": 56, "raman_active": false, "kinetic_energy": "N 74%, O 26%", "motion": "stretches N–O antisymmetrically"}, {"frequency_cm-1": 1214, "symmetry": "B3u (∥ a)", "relative_intensity": 53, "raman_active": false, "kinetic_energy": "N 74%, O 25%", "motion": "stretches N–O antisymmetrically"}, {"frequency_cm-1": 1578, "symmetry": "Au", "relative_intensity": null, "raman_active": false, "kinetic_energy": "N 63%, O 37%", "motion": "stretches N–O antisymmetrically"}, {"frequency_cm-1": 1580, "symmetry": "B2g", "relative_intensity": null, "raman_active": true, "kinetic_energy": "N 62%, O 38%", "motion": "stretches N–O antisymmetrically"}, {"frequency_cm-1": 1596, "symmetry": "B2u (∥ b)", "relative_intensity": 100, "raman_active": false, "kinetic_energy": "N 63%, O 37%", "motion": "stretches N–O antisymmetrically"}, {"frequency_cm-1": 1654, "symmetry": "Ag", "relative_intensity": null, "raman_active": true, "kinetic_energy": "N 65%, O 35%", "motion": "stretches N–O antisymmetrically"}]}, "ground_state": {"method": "r²SCAN+rVV10", "program": "dft", "energy_above_hull_meV_per_atom": 0, "magnetic_order": "none"}, "notes_on_the_results": {"notes": ["The Born charges, as means over directions and each element's atoms, are 3.83 for Y, 2.19 for N and −1.51 for O. A line's dipole needn't follow from the mean Born charges, since their principal values run from 0.24 to 3.25 for N and from −2.68 to −0.14 for O.", "The remaining notes are on the crystal's structure and ground state.", "The crystal's relaxation moved far from the starting structure.", "Only estimates put some other structures of this formula higher, so one may still be lower. They rest partly on a stored DFT result in the DFT code's r²SCAN, shifted by a fit to the scale of the DFT code's r²SCAN+rVV10, and partly on a structure that a learned potential relaxed, and DFT didn't."]}, "run_times": {"this_property": ["r²SCAN+rVV10 finite-difference Γ-point phonons with their ground state (24 atoms, 36 k-points): 60 s on 16 vCPUs (AMD EPYC).", "r²SCAN DFPT permittivity and Born charges with their ground state (24 atoms, 36 k-points, further k-points of its own for the field's response): 15 s on 16 vCPUs (AMD EPYC).", "Together these used 20 vCPU-minutes."]}}